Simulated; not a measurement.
{"formula": "Mg2Zn4Ga5", "space_group": "Immm", "property": "plasma frequency and Fermi velocity", "method": {"name": "r²SCAN", "program": "The DFT code and BoltzTraP2 26.3.1", "known_error": "In our tests on 28 metals, its plasma frequencies missed the measured ones by 13% in the median and were mostly too high, most of all in the magnets Fe and FeSn, at 1.7 and 2.6 times the measured."}, "notes": ["BoltzTraP2 interpolated the bands from 3932 irreducible k-points. The sums over the Fermi surface are at 300 K, without spin–orbit coupling. The plasma frequency is Drude's, unscreened. All electrons are taken to have one mean free path λ, which isn't calculated. Correlations that make electrons heavier are left out."], "structure": {"cell": {"a": 5.067, "b": 7.812, "c": 9.568}, "sites": [["Mg", "4i", 0, 0, 0.1634], ["Zn", "8l", 0, 0.3315, 0.2573], ["Ga", "2b", 0, 0.5, 0.5], ["Ga", "8n", 0.2506, 0.3265, 0]], "relaxed_in": "r²SCAN", "starting_structure": "a calculated one from the Alexandria database"}, "values": {"plasma_frequency_eV": 7.37, "rms_fermi_velocity_1e5_m_per_s": 10.7, "resistivity_times_mean_free_path_1e-16_ohm_m2": 10.4, "lowest_plasma_frequency_eV": 6.43, "highest_plasma_frequency_eV": 8.49, "resistivity_times_mean_free_path_along_best_axis_1e-16_ohm_m2": 8.4, "resistivity_times_mean_free_path_along_worst_axis_1e-16_ohm_m2": 12.8}, "ground_state": {"method": "r²SCAN", "program": "dft", "energy_above_hull_meV_per_atom": 121, "magnetic_order": "none"}, "notes_on_the_results": {"notes": ["The plasma frequency is 8.49 eV along c, 7.04 along a and 6.43 along b, with a root mean square of 7.37. On their own k-mesh, these sums have 0.31 states per eV and atom at the Fermi level.", "The resistivity times λ is 8.40 × 10⁻¹⁶ Ω m² along c, 11.0 along a and 12.8 along b, with a harmonic mean of 10.4."]}, "run_times": {"this_property": ["r²SCAN single point with band energies, 10 runs (11 atoms, 256 k-points): from 9 s (bands at 71 k-points) to 41 s (bands at 1,966 k-points) on 16 vCPUs (AMD EPYC), summing to 3.4 min.", "BoltzTraP2, band interpolation and Boltzmann transport, 4 runs (11 atoms, 5 bands): from 10 s (480 irreducible k-points) to 21 s (1,408 irreducible k-points) on 4 vCPUs (AMD EPYC), summing to 55 s.", "BoltzTraP2, band interpolation and Boltzmann transport (11 atoms, 5 bands, 3,932 irreducible k-points): 47 s on 32 vCPUs (AMD EPYC).", "Together these used 83 vCPU-minutes."]}}